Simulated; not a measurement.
{"formula": "BaRh2GaAs", "space_group": "I4mm", "property": "optical response and colour of a metal", "method": {"name": "r²SCAN", "program": "dft", "known_error": "In our tests on 21 metals, its reflectance near 633 nm missed the measured one by 4 percentage points in the median, but by 19 to 28 in copper, TiN and AuAl₂, and in an earlier test by 38 in VN."}, "notes": ["The spectrum is that of independent particles, without local fields or spin–orbit coupling. The free electrons' damping isn't calculated, but taken as 0.1 eV. The transitions between bands are smeared by 0.1 eV, and their lifetimes, which would smooth peaks and dips, are left out.", "A reflectance is a flat surface's at normal incidence, and the colour is that of its mirror reflection in daylight. They and ε are means over polarisations. The film is free-standing and has that mean ε, and the sunlight is AM1.5G. The sphere is far smaller than the wavelength, and a value for a range is a mean over photon energy. The dip is the lowest clear local minimum from 390 to 750 nm, and its place is only rough.", "The lowest plasmon is taken as the first energy at which ε₁ rises through zero with an ε₂ under 2, or under 5 if that zero is sharp. The strongest peak of energy loss can lie far higher. Over 8 eV ε₁ often grazes zero, so the plasmon can be many eV wide, and another zero could have counted. Its energy hasn't been tested against measurement."], "values": {"unscreened_plasma_energy_of_free_electrons_eV": 3.08, "least_unscreened_plasma_energy_over_polarisations_eV": 2.65, "polarisation_of_plasmon_and_onset": "along c", "lowest_plasmon_eV": 10.99, "interband_onset_eV": null, "reflectance_percent": {"450 nm": 44, "550 nm": 42, "633 nm": 51, "650 nm": 53}, "permittivity_at_633_nm": {"ε1": -0.88, "ε2": 16}, "dip_in_reflectance": {"wavelength_nm": 490, "reflectance_percent": 40}, "interband_ε2": {"0.5 eV": 18, "0.75 eV": 21, "1 eV": 21, "1.25 eV": 18, "1.5 eV": 25, "2 eV": 15, "3 eV": 12, "5 eV": 5.0}, "plasmonic_quality_−ε1/ε2_at_633_nm": 0.05, "colour_CIELAB": {"L*": 73, "a*": 8, "b*": 1, "C*": 8}, "sunlight_absorbed_by_an_opaque_piece_percent": 50, "daylight_through_a_10_nm_film_percent": 34, "width_of_hyperbolic_range_eV": 0.0, "absorption_of_a_small_sphere_in_water_um2_per_um3": {"400 to 700 nm": 18, "700 to 1350 nm": 5.5}, "mean_interband_ε2_from_800_to_2500_nm": 20}, "structure": {"cell": {"a": 4.201, "c": 12.102}, "sites": [["Ba", "2a", 0, 0, 0], ["Rh", "4b", 0, 0.5, 0.2405], ["Ga", "2a", 0, 0, 0.3455], ["As", "2a", 0, 0, 0.6409]], "relaxed_in": "r²SCAN", "starting_structure": "a calculated one from the Open Quantum Materials Database"}, "ground_state": {"method": "r²SCAN", "program": "dft", "energy_above_hull_meV_per_atom": 31, "magnetic_order": "none"}, "notes_on_the_results": {"notes": ["The free electrons' plasma energy is 3.08 eV (2.6 across c and 3.8 along c). The plasmon is given for light polarised along c, where the crystal conducts best. That polarisation's ε₁ first rises through zero at 1.08 eV, but with an ε₂ of 15 that is too damped to count as a plasmon. The lowest zero that is sharp, or has little loss, is the plasmon at 10.99 eV.", "Up to 8 eV, the mean ε₂ of the transitions between bands has local peaks of 23 at 0.9 eV, 26 at 1.6 eV and 6.4 at 5.4 eV. For light polarised along c, the ε₂ of the transitions between bands is already over 1 at 0.3 eV, the lowest energy that is looked at, so no onset is given. A clear window, in which it stays under 1 just above the plasmon, is looked for only where the plasmon lies under 5 eV.", "At 633 nm, depending on the polarisation, it reflects 54% across c and 47% along c, a contrast of 7 points.", "Between 0.5 and 5 eV, a small sphere of it in water absorbs with its most prominent peak at 4.56 eV, where its cross-section for each volume is 66 μm² per μm³ and ε is −0.89 + 4.8i for the polarisation that absorbs most. The sphere's plasmon needs ε₁ near −3.5 and a small ε₂.", "From 2.75 eV to 4.84 eV, ε₁ is negative for one polarisation and positive for another, and that is the widest of several such stretches. But to count as hyperbolic it has to be larger in size than ε₂ in both, and no such range is 0.05 eV wide. Within that stretch it comes nearest at 3.12 eV, where ε is −4.2 + 11i across c and 3.3 + 8.3i along c."]}, "run_times": {"this_property": ["r²SCAN single point with independent-particle optics (5 atoms, 576 k-points, 83 bands, k·p interpolation between the k-points): 49 s on 4 vCPUs (AMD EPYC)."]}}